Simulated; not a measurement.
{"formula": "Tl3La2BiTe6", "space_group": "C2/m", "property": "electric field gradients and quadrupole couplings", "method": {"name": "r²SCAN+rVV10", "program": "dft", "known_error": "In our tests on 74 crystals, 83 quadrupole couplings of various elements lay typically 10% from the measured ones, and within 25% four times in five, though small ones can be far off."}, "notes": ["The gradients are for atoms at rest. Vzz is the tensor's principal value of largest size. A coupling is the size of eQVzz/h, for the isotope's tabulated quadrupole moment Q (Stone, IAEA, INDC(NDS)-0833, 2021, and for Bi arXiv:2503.19488). A site's number counts its element's sites in the structure's order. The gradients are calculated with harder PAW data than usual, which can change the gradients at elements other than Bi by about a tenth.", "Spin–orbit coupling is left out, which can move the gradients at and beside Tl, Bi and Te. In our tests it moved some heavy elements' by next to nothing, and Bi's in Bi₂Se₃ by over half.", "The remaining notes are on the crystal's structure and ground state.", "The ground state's two gaps alone don't show whether spin–orbit coupling has inverted the bands.", "Without spin–orbit coupling, the gap in r²SCAN+rVV10 of a compound of Pb, Bi or Po can be far wider than the real one, as it is in PbTe and Bi₂Te₃.", "With spin–orbit coupling a gap in r²SCAN+rVV10 is usually too narrow, unless the bands are inverted, so it needn't be nearer the real one than the gap without."], "values": {"sites": {"Tl1": {"Vzz_1e21_V_per_m2": -3.6, "asymmetry": 0.66}, "Tl2": {"Vzz_1e21_V_per_m2": -2.72, "asymmetry": 0.09}, "La": {"Vzz_1e21_V_per_m2": 1.63, "asymmetry": 0.25, "isotope": "139La", "quadrupole_coupling_size_MHz": 8.12, "highest_NQR_line_MHz": 1.73}, "Bi": {"Vzz_1e21_V_per_m2": -10.6, "asymmetry": 0.24, "Vzz_axis": "at 53° to its shortest bond (to Te)", "isotope": "209Bi", "quadrupole_coupling_size_MHz": 109, "highest_NQR_line_MHz": 18.0}, "Te1": {"Vzz_1e21_V_per_m2": 24.0, "asymmetry": 0.15}, "Te2": {"Vzz_1e21_V_per_m2": 24.0, "asymmetry": 0.13}}}, "structure": {"cell": {"a": 7.964, "b": 13.805, "c": 8.416, "beta": 108.45}, "sites": [["Tl", "2a", 0, 0, 0], ["Tl", "4g", 0, 0.3297, 0], ["La", "4h", 0, 0.1661, 0.5], ["Bi", "2d", 0, 0.5, 0.5], ["Te", "4i", 0.2492, 0, 0.7281], ["Te", "8j", 0.2382, 0.3362, 0.7238]], "relaxed_in": "r²SCAN+rVV10", "starting_structure": "a calculated one from the Alexandria database"}, "ground_state": {"method": "r²SCAN+rVV10", "program": "dft", "energy_above_hull_meV_per_atom": 13, "magnetic_order": "none"}, "notes_on_the_results": {"notes": ["By Löwdin's projections, Bi's p orbital along the axis of Vzz holds 0.85 electrons, and the two across it 0.82 each on average. These counts move charge from anions to cations, so they compare only between sites with like neighbours, and to about 0.03 electron. In our tests an imbalance of under 0.2 electron followed the gradient poorly."]}, "run_times": {"this_property": ["r²SCAN+rVV10 single point with electric field gradients (12 atoms, 100 k-points, 800 eV cutoff): 48 s on 16 vCPUs (Intel Xeon).", "r²SCAN+rVV10 single point (12 atoms, 100 k-points): 18 s on 16 vCPUs (Intel Xeon).", "Together these used 18 vCPU-minutes."]}}